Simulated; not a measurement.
{"formula": "ZrGe2O6", "space_group": "C2/c", "property": "point defect", "of": {"defect": "O vacancy", "site": ["O", "8f", 0.1339, 0.492, 0.9538]}, "method": {"name": "DD-RSH-CAM supercell at one k-point, with the atoms held where r²SCAN left them after a search in PBEsol, and corrected for its size", "program": "VASP 6.6.1, with our DFT code for the band gap and the permittivities, and pydefect 0.10.1 for the correction", "known_error": "Seven anion vacancies' levels were 0.2 eV from measured ones on average."}, "notes": ["Only the nearest neighbours are listed, so longer bonds may be left out.", "The remaining notes are on the crystal's structure and ground state.", "The gap in r²SCAN is typically 20 to 30% too narrow, by our tests."], "caution": "Some of these results are doubtful; see the notes after them.", "structure": {"cell": {"a": 10.239, "b": 9.358, "c": 5.659, "beta": 109.38}, "sites": [["Zr", "4e", 0, 0.1094, 0.25], ["Ge", "8f", 0.2014, 0.4182, 0.2507], ["O", "8f", 0.1159, 0.0618, 0.6303], ["O", "8f", 0.1339, 0.492, 0.9538], ["O", "8f", 0.1455, 0.2426, 0.23]], "relaxed_in": "r²SCAN", "starting_structure": "a calculated one from the Alexandria database"}, "values": {"host_band_gap_eV": 8.2, "stable_charges": [2, 0, -2], "transition_levels": [{"charges": "+2/0", "above_valence_band_eV": 4.69, "below_conduction_band_eV": 3.51}, {"charges": "0/-2", "above_valence_band_eV": 6.93, "below_conduction_band_eV": 1.27}]}, "ground_state": {"method": "r²SCAN", "program": "our DFT code", "energy_above_hull_meV_per_atom": 69, "magnetic_order": "none"}, "notes_on_the_results": {"notes": ["Charges from +2 to −2 were calculated, in a supercell of 72 atoms whose images lie 10.2 Å apart. There, at one mean-value k-point, away from Γ, VASP relaxed 17 defect structures with PBEsol, and then, with r²SCAN, the best at each charge that the defect held. A relaxation stops, often at its first step in the second functional, once it is predicted to gain under 4 meV more in the first or 8 meV in the second, and that gain is counted. One that runs out of steps may have up to 50 meV left. The size correction (after Kumagai and Oba) uses a static permittivity of 7.7 to 9.5 by axis. Of three sites it is on the one that is lowest at a charge of +2, by 0.81 and 1.45 eV in PBEsol. Its other charges were started only there, and on another site its levels may differ.", "VASP then ran DD-RSH-CAM on five of the defect's structures and on the perfect cell, with the atoms held. Those are the states that were stable in r²SCAN or might become so, and the hybrid hasn't tested any other charge. The valence-band top is the perfect cell's highest level, moved by r²SCAN's step from its k-point to the true top, and the gap of 8.2 eV is DD-RSH-CAM's by our DFT code. DD-RSH-CAM's share of exact exchange falls from 100% at short range to 31% at long range, which is the inverse of the crystal's electronic permittivity, and is half way between at 0.4 Å. Where a band edge is made of d levels whose shell isn't full, DD-RSH-CAM's gap can be far too wide: by 1 to 3 eV in the monoxides from MnO to NiO (Liu et al., 2020, J. Phys.: Condens. Matter 32, 015502). In our tests it is 0.7 eV too wide in TiO₂, whose shell is empty, and in LiCoO₂, whose cobalt has no moment, it is 6.5 eV where HSE06 gives 4.2.", "As the Fermi level rises through the gap, the defect's charge goes from +2 to 0, then −2. (+2/0) lies 4.69 eV above the valence-band top and 3.51 eV below the conduction-band bottom. It takes more than one electron at once (negative U), and there the charge +1 lies 1.20 eV higher. (0/−2) lies 6.93 eV above the valence-band top and 1.27 eV below the conduction-band bottom. It takes more than one electron at once (negative U), and there the charge −1 lies 0.14 eV higher.", "Counting from the valence-band top, the study from r²SCAN's energies, in HSE06's gap of 6.1 eV, has (+2/0) at 3.01 eV; (0/−1) at 4.92 eV; (−1/−2) at 4.98 eV. That puts (+2/0) 3.04 eV, (0/−1) 1.13 eV and (−1/−2) 1.07 eV below HSE06's conduction-band bottom.", "At a charge of +2, one Ge atom nearby moves 1.4 Å away from the site, and then has 4 O at 1.73 to 1.89 Å, while one other Ge atom moves 0.8 Å away from the site. At a charge of 0, its 2 nearest Ge (at first 1.74 Å away) move by 0.2 to 0.5 Å inwards. At a charge of −2, one O atom nearby moves 1.0 Å away from the site, and then has 2 Ge at 1.75 to 1.89 Å, while one other O atom moves 0.6 Å towards the site.", "At a charge of −2, DD-RSH-CAM leaves a force of 1.3 eV/Å, net of any in the perfect cell, on an atom, so that state might gain up to some tenths of an eV by relaxing."]}, "run_times": {"this_property": ["Our DFT code, r²SCAN DFPT permittivity and Born charges with their ground state (18 atoms, 36 k-points, further k-points of its own for the field's response): 20 s on 16 vCPUs (AMD EPYC).", "Our DFT code, RPA@r²SCAN dielectric matrix at one q-point with its ground state (18 atoms, 2 k-points, 1,067 empty bands, 150 eV screening cutoff): 24 s on 16 vCPUs (AMD EPYC).", "Our DFT code, DD-RSH-CAM single point (18 atoms, 24 k-points): 51 s on 16 vCPUs (AMD EPYC).", "Our DFT code, DD-RSH-CAM's screened stand-in single point with band energies (18 atoms, 24 k-points, bands at 1 k-point): 75 s on 16 vCPUs (AMD EPYC).", "Our DFT code, r²SCAN single point (18 atoms, 36 k-points): 9 s on 4 vCPUs (AMD EPYC).", "Our DFT code, HSE06 single point with band energies (18 atoms, 24 k-points, bands at 1 k-point): 59 s on 16 vCPUs (AMD EPYC).", "Our DFT code, r²SCAN single point with band energies (18 atoms, 75 k-points, bands at 4 k-points): 16 s on 4 vCPUs (AMD EPYC).", "Our DFT code, r²SCAN DFPT Γ-point phonons, permittivity and Born charges with their ground state (18 atoms, 36 k-points, further k-points of its own for the field's response): 51 s on 16 vCPUs (AMD EPYC).", "pydefect, finite-size charge corrections, 20 runs: 2 to 4 s each on 4 vCPUs, summing to 51 s.", "Its runs, timed or not, include those on the perfect crystal, and the semilocal search for the defect's structures."]}}